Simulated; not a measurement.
{"formula": "C7H4Ag2O6S", "space_group": "P-1", "property": "refractive index and optical absorption", "method": {"name": "r²SCAN+rVV10 by independent particles, moved to HSE06's gap, without excitons, local fields, phonons or spin–orbit coupling", "program": "dft", "known_error": "In our tests on 54 crystals with direct gaps over 1.2 eV, it missed the refractive index measured below the gap by 3% on average, while Abbe numbers were about a quarter too high, and absorption near the edge was often only half the measured."}, "notes": ["Local fields, which are strong in a molecule or a molecular ion, would lower the index most along its bonds, and can halve the birefringence, though they hardly changed a carbonate's.", "The remaining notes are on the crystal's structure and ground state.", "r²SCAN+rVV10 puts Cu's and Ag's filled d levels too high, so such a compound's gap is typically 0.6 to 1.1 eV too narrow, and can close."], "values": {"refractive_index_at_long_wavelengths": 1.86, "electronic_permittivity": 3.48, "refractive_index_at_589_nm": 1.91, "refractive_index_at_589_nm_by_polarisation": {"at 21° from b": 1.68, "at 23° from a": 1.96, "at 36° from c": 2.08}, "birefringence_at_long_wavelengths": 0.341, "birefringence_at_589_nm": 0.392, "abbe_number": 23, "onset_of_direct_absorption_at_1_per_μm_eV": 4.24, "onset_above_band_gap_eV": 0.13, "onset_of_direct_absorption_at_10_per_μm_eV": 4.56, "direct_absorption_at_589_nm_per_μm": 0, "efficiency_of_an_ideal_solar_cell_0.5_μm_thick_by_direct_absorption_percent": 0.0}, "structure": {"cell": {"a": 6.888, "b": 7.39, "c": 9.668, "alpha": 70.23, "beta": 83.82, "gamma": 70.01}, "sites": [["Ag", "2i", 0.0412, 0.2449, 0.4403], ["Ag", "2i", 0.4176, 0.917, 0.426], ["H", "2i", 0.1409, 0.127, 0.2115], ["H", "2i", 0.2598, 0.3778, 0.7226], ["H", "2i", 0.3065, 0.2347, 0.9733], ["H", "2i", 0.4312, 0.7063, 0.0093], ["C", "2i", 0.0315, 0.328, 0.8467], ["C", "2i", 0.049, 0.1919, 0.1111], ["C", "2i", 0.1437, 0.2518, 0.9776], ["C", "2i", 0.1585, 0.7958, 0.8822], ["C", "2i", 0.1787, 0.6536, 0.1468], ["C", "2i", 0.2609, 0.8776, 0.743], ["C", "2i", 0.2707, 0.7165, 0.0128], ["O", "2i", 0.1167, 0.3821, 0.7135], ["O", "2i", 0.1844, 0.8995, 0.6212], ["O", "2i", 0.2244, 0.7381, 0.3768], ["O", "2i", 0.3068, 0.3808, 0.4054], ["O", "2i", 0.4169, 0.9234, 0.7541], ["O", "2i", 0.4674, 0.4338, 0.7371], ["S", "2i", 0.3218, 0.5775, 0.3091]], "relaxed_in": "r²SCAN+rVV10", "starting_structure": "a measured one from the Crystallography Open Database"}, "ground_state": {"method": "r²SCAN+rVV10", "program": "dft", "energy_above_hull_meV_per_atom": 236, "magnetic_order": "none"}, "notes_on_the_results": {"notes": ["Every transition is moved up by 1.04 eV, which makes the least direct gap 4.14 eV, as in HSE06. The band gap in HSE06 is 4.11 eV, and without phonons nothing is absorbed between the two.", "The transition across r²SCAN+rVV10's least direct gap, at Γ, is forbidden or nearly so: its Kane energy 2|p|²/m is under 0.01 eV. The first transition at that point whose mean Kane energy is 1 eV or more lies 0.64 eV higher.", "Some polarisation reaches 1 per μm at 4.22 eV, and at 4.52 eV all of them do, a spread of 0.29 eV. The first polarisation lies at 16° from c and the last at 41° from b, 79° apart.", "Up to 11 eV, the mean ε₂, smoothed, has peaks of 4.1 at 5.2 eV and 2.0 at 8.5 eV.", "The onsets share the error of HSE06's gap. In our tests on crystals other than halides to which it gave 4 to 6 eV, HSE06 missed 14 measured band gaps by 0.4 eV on average, nearly always too narrow, and 28 edges of absorption by as much, either way."]}, "run_times": {"this_property": ["HSE06 single point with band energies (40 atoms, 18 k-points, bands at 8 k-points): 61 s on 16 vCPUs (AMD EPYC).", "r²SCAN+rVV10 single point with independent-particle optics, 2 runs (40 atoms, 48 k-points): 34 s (1 k-point for the optics, 58 empty bands) and 8.2 min (102 empty bands) on 16 vCPUs (AMD EPYC).", "Together these used 2.6 vCPU-hours."]}}